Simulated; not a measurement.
{"compound": "Ga2(C12H27O4Si)2(Me)4", "formula": "C28H66Ga2O8Si2", "g_per_mol": 726.4, "ligands_with_charges_guessed_from_their_bond_lengths": {"C12H27O4Si": "CC(C)(C)O[Si]([O-])(OC(C)(C)C)OC(C)(C)C, bound by 1 O to 2 metal atoms in the start", "Me": "[CH3-], bound by 1 C in the start"}, "crystal": "This packing is hypothetical. The start is the measured structure of Al2(C12H27O4Si)2(Me)4 (at 103 K, Roux et al., 2012, doi:10.1021/om300168s; COD 4079030), with its Al replaced by Ga. A real crystal of the compound, if there is one, may pack or join in another way, which would probably make it less volatile. As it's used here, it's in Pnn2 and is made of molecules, with 2 C28H66Ga2O8Si2 in a primitive cell.", "method": "Plane-wave PAW DFT in VASP 6.6.1, at 520 eV, without spin–orbit coupling. rev-vdW-DF2 relaxed the crystal, with its cell and in its starting symmetry unless a mode at Γ proved clearly unstable, and the free molecule. r²SCAN-D4, r²SCAN+rVV10 and, in all but the dearest crystals, PBE0-D4 are single points on those structures. The compound is taken to stay this crystal and to evaporate whole: melting, other crystal forms, the loss of a ligand and decomposition weren't calculated, so a value doesn't show that it can be sublimed. Each molecule is in a cube that keeps it over 9 Å from its images, with a dipole correction. The crystal's k-mesh is 2×1×1 for its energies, in a primitive cell of 9.2×14.3×14.6 Å, and repeats over at least 10.5 Å for its relaxation. PBE0's exact exchange is cut off at 7 Å in both phases. No other size of molecule was tried in the vapour. Its vibrations weren't calculated, so it has no vapour pressure, and the crystal's stability is untested.", "known_errors": ["In a check against measurements, rev-vdW-DF2 met our marks for enthalpies and temperatures, but missed our mark for changes between like compounds. They're mostly halides, carbonyls, cyclopentadienyls and β-diketonates, with no amide or alkoxide. Some vibrations, single points and gases' shapes were redone after its first scores.", "On 69 measured crystals the enthalpy's mean error was 13% in rev-vdW-DF2, 13% in r²SCAN-D4, 19% in r²SCAN+rVV10 and 11% in PBE0-D4, with biases of +8%, +3%, +17% and +3%. Part of that is the measurements', as two of one compound differ by 13% on average, in the 39 that have several. In rev-vdW-DF2 the change between 92 like pairs was off by 14 kJ/mol (81% of its mean size), with the right sign in 40 of the 53 changes of 10 kJ/mol or more.", "On 29, the kelvins at which a measured pressure is reached were off by 8%, 12%, 8% and 12%, in that order of methods, and the pressures by a mean 1.0, 1.6, 1.0 and 1.7 powers of ten. For the 16 metal-organics, hypothetical packings included, log10 of the calculated pressure over the measured one averaged +1.2, +1.9, +0.1 and +2.4, and 9 M(acac)3's entropies of sublimation were 12 to 20% too high, which r²SCAN+rVV10's high enthalpies offset.", "Hypothetical packings were off by 24% in 25 enthalpies and 15% in 6 temperatures, in rev-vdW-DF2. The worst temperature, ZrBr4's, was off by -44%.", "A second DFT program, our DFT code, repeated 44 early crystals' static energies on the same structures. It differed by a mean 1.5% in r²SCAN+rVV10, but was always lower in rev-vdW-DF2: by 4 to 7% for compounds with carbon, and by up to 18% for halides.", "In small crystals, 680 eV (six tested) or finer grids (five) moved the static energies by 0.6% at most. Another 3 Å on the least vacuum and the mesh's least repeat (eleven) moved them by up to 0.3%, or 2% in SbI3. A larger cell for the vibrations moved six crystals' entropies by up to 1.6%, and their lowest optical modes by up to 7%, but in 39 whose first cell had forces of over 0.04 eV/Å it moved the entropy by up to 6%, and in 17 of those a low mode by 10 to 58%. ", "For a random 30 early molecules of over 35 atoms, a longer search of the gas's shapes, from another seed, gained at most 0.6 kJ/mol (0.3% of the static energy). "], "spin": {"net_unpaired_electrons": "0", "about": "No other spin of the crystal's own molecule was calculated. The monomer's spin was chosen separately."}, "sublimation": [{"change": "Ga2(C12H27O4Si)2(Me)4, crystal → Ga2(C12H27O4Si)2(Me)4, gas", "static_energy_kJ_per_mol": {"rev-vdW-DF2": 160.1, "r²SCAN-D4": 135.3, "r²SCAN+rVV10": 158.6, "PBE0-D4": 134.1, "range": "26.0 kJ/mol, 18% of their mean size"}, "enthalpy_at_298_K_kJ_per_mol_guessed_as_2RT_less": {"rev-vdW-DF2": 155.1, "r²SCAN-D4": 130.4, "r²SCAN+rVV10": 153.6, "PBE0-D4": 129.2, "range": "25.9 kJ/mol, 18% of their mean size"}}, {"change": "1/2 Ga2(C12H27O4Si)2(Me)4, crystal → GaC14H33O4Si (the monomer), gas", "static_energy_kJ_per_mol": {"rev-vdW-DF2": 152.4, "r²SCAN-D4": 148.0, "r²SCAN+rVV10": 160.1, "PBE0-D4": 150.5, "range": "12.1 kJ/mol, 8% of their mean size"}, "enthalpy_at_298_K_kJ_per_mol_guessed_as_2RT_less": {"rev-vdW-DF2": 147.5, "r²SCAN-D4": 143.0, "r²SCAN+rVV10": 155.1, "PBE0-D4": 145.6, "range": "12.1 kJ/mol, 8% of their mean size"}}], "parts_of_the_first_static_energy_kJ_per_mol": {"parting_the_rigid_molecules_in_rev-vdW-DF2": 167.9, "their_relaxing_in_the_gas_in_rev-vdW-DF2": -7.8, "the_D4_term_of_r²SCAN-D4": 108.7, "the_D4_term_of_PBE0-D4": 162.2}, "in_rev-vdW-DF2": {"mean_bonds_Å": {"relaxed_crystal": {"Ga–O": 2.004, "Ga–C": 1.97}, "gas": {"Ga–O": 2.009, "Ga–C": 1.967}}, "crystal": {"density_g_per_cm3": 1.249, "short_contacts_between_molecules_Å": {"C···H": 2.72, "H···H": 2.23, "C···C": 3.71}, "space_group": "Pnn2", "hall_symbol": "P 2 -2n", "cell_Å_and_degrees": [14.33, 14.625, 9.22, 90.0, 90.0, 90.0], "fractional_sites": "Ga 0.9378 0.0832 0.2101; Si 0.1520 0.1319 0.1706; O 0.0903 0.2230 0.2111; O 0.2053 0.1387 0.0136; O 0.2338 0.1160 0.2924; O 0.0718 0.0518 0.1738; C 0.0377 0.3752 0.2497; C 0.1172 0.2869 0.4480; C 0.2092 0.3431 0.2320; C 0.1173 0.2434 0.8584; C 0.2614 0.1613 0.7751; C 0.1134 0.0733 0.8161; C 0.3566 0.0575 0.4384; C 0.3930 0.1415 0.2074; C 0.3205 0.9847 0.1988; C 0.1151 0.3072 0.2854; C 0.1728 0.1543 0.8661; C 0.3261 0.0748 0.2822; C 0.9175 0.0980 0.4206; C 0.8864 0.1524 0.0458; H 0.0347 0.3880 0.1320; H 0.0507 0.4407 0.3052; H 0.9696 0.3485 0.2853; H 0.0488 0.2608 0.4835; H 0.1334 0.3492 0.5099; H 0.1707 0.2349 0.4715; H 0.2080 0.3537 0.1137; H 0.2659 0.2954 0.2587; H 0.2248 0.4092 0.2841; H 0.0548 0.2404 0.9276; H 0.0950 0.2562 0.7460; H 0.1607 0.3014 0.8943; H 0.3025 0.0978 0.7843; H 0.3047 0.2189 0.8125; H 0.2441 0.1721 0.6601; H 0.0505 0.0663 0.8835; H 0.1535 0.0093 0.8235; H 0.0916 0.0828 0.7023; H 0.3620 0.1224 0.4981; H 0.4252 0.0235 0.4408; H 0.3057 0.0134 0.4944; H 0.3694 0.1562 0.0962; H 0.4636 0.1117 0.2024; H 0.3974 0.2060 0.2686; H 0.2722 0.9370 0.2529; H 0.3899 0.9522 0.1953; H 0.2968 0.9964 0.0867; H 0.9839 0.0893 0.4790; H 0.8684 0.0455 0.4597; H 0.8890 0.1659 0.4475; H 0.9101 0.2239 0.0541; H 0.8096 0.1522 0.0484; H 0.9093 0.1244 0.9410"}, "gas": {"Ga2(C12H27O4Si)2(Me)4": {"search": "The learned potential OrbMol-v2 relaxed 40 shaken starts, with any groups turned, and no other isomer tried. DFT relaxed the shape that it has in the crystal's start, and the potential's lowest. They ended within 0.3 kJ/mol.", "ligand_atoms_at_bonding_distance": "Ga has 2 C and 2 O (×2)", "dipole_D": 1.24, "structure_Å": "Ga 0.670 0.582 1.230; Ga -0.377 -0.792 -1.238; Si 1.481 2.057 -1.435; Si -1.423 -2.099 1.434; O 2.348 2.585 -0.142; O 0.648 3.239 -2.211; O 2.500 1.406 -2.540; O -1.687 -3.058 0.126; O -2.783 -1.710 2.265; O -0.442 -2.879 2.488; O 0.492 0.954 -0.729; O -0.720 -0.791 0.735; C 3.651 3.876 1.359; C 4.735 2.183 -0.160; C 3.788 4.313 -1.115; C -0.115 4.846 -0.532; C -0.648 5.064 -2.979; C -1.717 3.237 -1.623; C 3.507 0.233 -4.338; C 2.731 2.606 -4.640; C 1.046 0.748 -4.397; C -2.540 -4.672 -1.387; C -0.539 -5.188 0.054; C -2.827 -5.001 1.091; C -4.605 -1.465 0.651; C -4.901 -1.089 3.119; C -3.561 0.543 1.756; C 1.052 -3.497 4.223; C -1.434 -3.535 4.607; C -0.225 -1.336 4.376; C 3.639 3.244 -0.032; C -0.463 4.090 -1.816; C 2.429 1.257 -3.985; C -1.899 -4.490 -0.012; C -3.959 -0.924 1.927; C -0.276 -2.799 3.931; C 2.321 -0.447 1.529; C -0.189 2.016 2.263; C 1.118 -2.016 -1.616; C -2.044 -0.416 -2.206; H 2.843 4.618 1.449; H 4.612 4.378 1.548; H 3.502 3.103 2.127; H 4.615 1.418 0.621; H 5.729 2.644 -0.049; H 4.678 1.693 -1.143; H 2.985 5.061 -1.039; H 3.753 3.863 -2.118; H 4.754 4.830 -1.004; H 0.081 4.151 0.297; H -0.950 5.503 -0.243; H 0.779 5.470 -0.681; H -0.876 4.512 -3.904; H 0.272 5.647 -3.138; H -1.475 5.761 -2.774; H -1.582 2.521 -0.800; H -1.939 2.671 -2.540; H -2.582 3.879 -1.392; H 4.492 0.588 -4.001; H 3.546 0.073 -5.427; H 3.297 -0.730 -3.850; H 1.987 3.356 -4.336; H 2.712 2.511 -5.737; H 3.731 2.957 -4.344; H 0.836 -0.223 -3.922; H 1.000 0.609 -5.488; H 0.266 1.469 -4.109; H -3.505 -4.144 -1.432; H -2.713 -5.739 -1.596; H -1.882 -4.263 -2.168; H 0.121 -4.810 -0.740; H -0.659 -6.275 -0.079; H -0.061 -5.000 1.026; H -3.796 -4.480 1.060; H -2.379 -4.847 2.083; H -3.010 -6.080 0.960; H -3.912 -1.407 -0.201; H -5.505 -0.880 0.406; H -4.904 -2.516 0.786; H -4.421 -0.719 4.038; H -5.152 -2.151 3.261; H -5.833 -0.526 2.959; H -2.867 0.666 0.912; H -3.066 0.914 2.667; H -4.455 1.160 1.570; H 1.021 -4.536 3.861; H 1.251 -3.509 5.306; H 1.879 -2.977 3.719; H -2.393 -3.065 4.346; H -1.313 -3.512 5.702; H -1.455 -4.588 4.286; H 0.610 -0.813 3.885; H -0.072 -1.274 5.465; H -1.168 -0.823 4.131; H 2.919 -0.459 0.606; H 2.073 -1.486 1.793; H 2.932 -0.012 2.335; H 0.533 2.825 2.446; H -0.537 1.637 3.236; H -1.055 2.429 1.725; H 1.352 -2.601 -0.714; H 2.012 -1.440 -1.896; H 0.876 -2.715 -2.431; H -2.584 -1.356 -2.395; H -1.830 0.058 -3.176; H -2.696 0.256 -1.630"}, "GaC14H33O4Si (the monomer)": {"search": "The learned potential OrbMol-v2 relaxed 40 shaken starts, with its groups turned and its ligands swung about the metal. DFT relaxed the shape that it has in the crystal's start, and the potential's lowest. They ended within 0.3 kJ/mol. The potential then pulled loose donor atoms onto the metal, and searched again if that helped. DFT relaxed the result, which gained under 0.3 kJ/mol, if anything.", "net_unpaired_electrons": 0, "ligand_atoms_at_bonding_distance": "Ga has 2 C and 2 O", "dipole_D": 1.95, "structure_Å": "Ga 1.417 1.837 0.205; Si -0.442 -0.175 0.225; O -0.352 1.357 0.730; O 0.988 -0.164 -0.691; O -1.779 -0.571 -0.638; O -0.222 -1.376 1.317; C 1.454 3.093 -1.305; C 2.727 1.480 1.624; C 2.591 -0.602 -2.401; C 2.680 -1.843 -0.207; C 0.821 -2.304 -1.848; C -1.726 1.046 -2.477; C -3.498 -0.726 -2.261; C -3.438 1.200 -0.636; C -0.287 -2.505 3.402; C -1.956 -3.042 1.592; C -2.079 -0.839 2.819; C 1.775 -1.251 -1.287; C -2.605 0.257 -1.507; C -1.156 -1.936 2.283; H 0.689 3.871 -1.159; H 1.228 2.563 -2.241; H 2.434 3.581 -1.404; H 2.727 2.312 2.345; H 3.747 1.381 1.224; H 2.457 0.559 2.159; H 1.928 -0.151 -3.154; H 3.227 -1.351 -2.896; H 3.244 0.186 -1.993; H 3.360 -1.075 0.191; H 3.288 -2.659 -0.628; H 2.075 -2.239 0.621; H 0.145 -1.862 -2.594; H 0.213 -2.751 -1.047; H 1.398 -3.107 -2.331; H -1.091 1.761 -1.934; H -2.353 1.612 -3.184; H -1.081 0.366 -3.056; H -4.094 -1.320 -1.551; H -2.886 -1.417 -2.861; H -4.184 -0.190 -2.933; H -2.779 1.858 -0.050; H -4.067 0.620 0.057; H -4.096 1.821 -1.263; H 0.303 -1.704 3.871; H 0.407 -3.258 2.998; H -0.910 -2.983 4.174; H -2.532 -2.628 0.751; H -2.651 -3.517 2.301; H -1.274 -3.815 1.203; H -1.489 -0.014 3.245; H -2.736 -1.245 3.604; H -2.716 -0.435 2.017"}}}, "run_times": ["r²SCAN single point on a molecule, to choose its spin, in VASP (106 atoms): 134 s on 32 vCPUs (Intel Xeon).", "rev-vdW-DF2 relaxation of a crystal and its cell in VASP (212 atoms): 1,313 s on 32 vCPUs (AMD EPYC).", "single points on a crystal, up to r²SCAN+rVV10, in VASP (212 atoms): 698 s on 32 vCPUs (AMD EPYC).", "single points on a crystal, up to PBE0, in VASP (212 atoms): 1,468 s on 32 vCPUs (AMD EPYC).", "rev-vdW-DF2 single point on a molecule in its crystal's shape, in VASP (106 atoms): 353 s on 32 vCPUs (AMD EPYC).", "a search of a molecule's shapes, with the learned potential OrbMol-v2, 4 runs (53 to 106 atoms): 103 to 398 s each on 8 vCPUs (Intel Xeon).", "rev-vdW-DF2 relaxation of a molecule in VASP, 2 runs (106 atoms): 1,729 to 2,065 s each on 32 vCPUs (AMD EPYC, Intel Xeon).", "single points on a molecule, up to r²SCAN+rVV10, in VASP (106 atoms): 1,328 s on 32 vCPUs (AMD EPYC).", "single points on a molecule, up to PBE0, in VASP (106 atoms): 1,141 s on 32 vCPUs (AMD EPYC).", "r²SCAN single point on a molecule, to choose its spin, in VASP (53 atoms): 105 s on 16 vCPUs (Intel Xeon).", "rev-vdW-DF2 relaxation of a molecule in VASP, 3 runs (53 atoms): 514 to 2,949 s each on 16 vCPUs (AMD EPYC, Intel Xeon).", "single points on a molecule, up to r²SCAN+rVV10, in VASP (53 atoms): 508 s on 16 vCPUs (AMD EPYC).", "single points on a molecule, up to PBE0, in VASP (53 atoms): 532 s on 16 vCPUs (Intel Xeon)."]}